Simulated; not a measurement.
{"formula": "MgHfRhZn", "space_group": "F-43m", "property": "relaxed structure and formation energy", "method": {"name": "r²SCAN", "program": "dft", "known_error": "On alloys and other crystals with few anions or none in our tests, it missed measured formation enthalpies by 0.05 eV per atom and volumes by 1.5% on average. Its competing phases and elements may have used any of our builds. Put on one zero, their energies agreed within 0.13 meV per atom in nine of ten, but about one magnetic run in fifty ended in another state."}, "notes": ["A learned potential took the relaxation's first steps, and DFT finished it. No distortion of lower symmetry was looked for, except any that an order of spins or orbitals brings, so the crystal may be unstable against one.", "The values with spin–orbit coupling rest on a further run, with no atom moved. All the others leave it out.", "The hull is built from a list of measured and predicted phases of these elements, in the same method. Most of those were relaxed by a learned potential and then loosely by DFT, which in a few left the potential's cell as it was.", "In our tests the cohesive energies of 22 transition metals missed by 0.4 eV per atom on average, and a compound carries its elements' errors in proportion.", "The states at the Fermi level are averaged over about 0.1 eV.", "Our list of phases has no other structure of this formula, so none was compared."], "structure": {"cell": {"a": 6.417}, "sites": [["Mg", "4a", 0, 0, 0], ["Hf", "4b", 0.5, 0.5, 0.5], ["Rh", "4c", 0.25, 0.25, 0.25], ["Zn", "4d", 0.75, 0.75, 0.75]], "relaxed_in": "r²SCAN", "before_relaxation": {"source": "a calculated one from the Alexandria database", "space_group": "F-43m", "cell": {"a": 6.463}, "sites": [["Mg", "4a", 0, 0, 0], ["Hf", "4b", 0.5, 0.5, 0.5], ["Rh", "4c", 0.25, 0.25, 0.25], ["Zn", "4d", 0.75, 0.75, 0.75]]}}, "values": {"formation_energy_eV_per_atom": -0.48, "energy_above_hull_meV_per_atom": 81, "cohesive_energy_eV_per_atom": 4.23, "band_gap_eV": 0.0, "states_at_fermi_level_per_eV_per_atom": 0.54, "unenhanced_sommerfeld_coefficient_mJ_per_K2_per_mol_of_atoms": 1.26, "density_g_per_cm3": 9.33, "volume_Å3_per_atom": 16.51, "magnetic_order": "none", "formation_energy_with_spin_orbit_eV_per_atom": -0.48, "band_gap_with_spin_orbit_eV": 0.0, "states_at_fermi_level_with_spin_orbit_per_eV_per_atom": 0.54, "dimensions_of_bonding": 3, "is_polar": false, "nearest_neighbours_Å": {"Hf–Rh": 2.78, "Hf–Zn": 2.78, "Mg–Rh": 2.78}, "neighbours": {"Mg": "4 Rh at 2.78 Å, 4 Zn at 2.78 Å and 6 Hf at 3.21 Å", "Hf": "4 Rh at 2.78 Å, 4 Zn at 2.78 Å and 6 Mg at 3.21 Å", "Rh": "4 Mg at 2.78 Å, 4 Hf at 2.78 Å and 6 Zn at 3.21 Å", "Zn": "4 Hf at 2.78 Å, 4 Mg at 2.78 Å and 6 Rh at 3.21 Å"}, "lowest_mixture_of_other_formulas": [{"formula": "MgHfRh2", "space_group": "Fm-3m", "share_of_atoms": 0.5, "formation_energy_eV_per_atom": -0.906, "structure_is_from": "the Materials Project"}, {"formula": "HfZn2", "space_group": "Fd-3m", "share_of_atoms": 0.375, "formation_energy_eV_per_atom": -0.288, "structure_is_from": "the Materials Project"}, {"formula": "Mg", "share_of_atoms": 0.125}], "energy_above_that_mixture_meV_per_atom": 81}, "notes_on_the_results": {"notes": ["The formation energy is relative to hcp Mg, hcp Hf, fcc Rh and hcp Zn.", "No lower state came from starting with parallel or opposed spins."]}, "run_times": {"relaxation_and_ground_state": ["The learned potential PET-MAD, first guess at the structure, which DFT may not use (4 atoms): 13 s on 4 vCPUs (AMD EPYC).", "r²SCAN single point, 7 runs: from 6 s (4 atoms, 5×5×5 k-mesh, spin-polarised) to 19 s (8 atoms, 256 k-points, spin-polarised, light settings) on 4 vCPUs (AMD EPYC), summing to 70 s.", "r²SCAN relaxation, 2 runs (4 atoms, 4 steps): 10 s (8×8×8 k-mesh) and 20 s (15×15×15 k-mesh) on 4 vCPUs (AMD EPYC).", "r²SCAN single point with band energies (4 atoms, 9×9×9 k-mesh, bands at 132 k-points): 12 s on 4 vCPUs (AMD EPYC).", "r²SCAN single point with density of states (4 atoms, 13×13×13 k-mesh): 13 s on 4 vCPUs (AMD EPYC).", "r²SCAN+SOC single point with density of states (4 atoms, 13×13×13 k-mesh): 12 s on 16 vCPUs (AMD EPYC).", "Together these used 12 vCPU-minutes."]}}